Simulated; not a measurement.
{"formula": "Sr2(O2)Br3", "space_group": "C2/m", "property": "a calculation that gave no result", "of": {"calculation": "magnetocrystalline anisotropy", "settings": {"functional": "r2SCAN", "self-consistent": false}}, "method": {"name": "magnetocrystalline anisotropy, for the crystal as relaxed in r²SCAN+rVV10", "program": "dft"}, "notes": ["The remaining notes are on the crystal's structure and ground state.", "Where the moments lie on non-metals, the gap in r²SCAN+rVV10 can be far narrower than a hybrid functional's.", "r²SCAN+rVV10 can choose the wrong magnetic order, or give one to a crystal that really has none."], "structure": {"cell": {"a": 13.707, "b": 4.519, "c": 5.993, "beta": 89.69}, "sites": [["Sr", "4i", 0.3709, 0, 0.737], ["O", "4g", 0, 0.3517, 0], ["Br", "2c", 0, 0, 0.5], ["Br", "4i", 0.281, 0, 0.2449]], "relaxed_in": "r²SCAN+rVV10", "starting_structure": "a calculated one from the Alexandria database"}, "ground_state": {"method": "r²SCAN+rVV10", "program": "dft", "energy_above_hull_meV_per_atom": 55, "magnetic_order": "antiferromagnetic"}, "notes_on_the_results": {"notes": ["The anisotropy is not settled, since second variation couldn't be solved, and self-consistent runs alone aren't made for an order of so low a symmetry. The finest k-mesh has 24 points, with a smearing of 0.05 eV."]}, "run_times": {"this_calculation": ["r²SCAN single point with force-theorem magnetic anisotropy, stopped by an error (14 atoms, 24 k-points, spin-polarised): 15 s on 16 vCPUs (AMD EPYC).", "r²SCAN single point (14 atoms, 24 k-points, spin-polarised): 16 s on 4 vCPUs (Intel Xeon).", "pymatgen, Ewald sums of magnetic dipoles: 1 s on 4 vCPUs (AMD EPYC).", "Together these used 5.1 vCPU-minutes."]}}